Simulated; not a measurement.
{"formula": "K2CuTaSe4", "space_group": "Fddd", "property": "electronic permittivity and Born charges", "method": {"name": "HSE06 perturbation theory, with the ions held, on the structure from r²SCAN+rVV10", "program": "dft", "known_error": "In our tests of HSE06 on 19 crystals without moments, the electronic permittivity was typically 2% from the measured one, and at worst 35% too low."}, "notes": ["The indices and the reflectance, at normal incidence, hold well below the gap and above the vibrations, and the polarisability is by Clausius and Mossotti's relation. A single permittivity is a mean over directions, and the single index and the reflectance follow from the mean electronic permittivity. The principal indices are listed lowest first, and the birefringence is their spread.", "Tensors have x along a and y in the plane of a and b, and a Born tensor is that of the atom at its site's listed position, with a row for each direction of the field.", "The structure's stability wasn't tested in HSE06.", "The values leave out spin–orbit coupling.", "The remaining notes are on the crystal's structure and ground state.", "r²SCAN+rVV10 puts Cu's and Ag's filled d levels too high, so such a compound's gap is typically 0.6 to 1.1 eV too narrow, and can close."], "structure": {"origin_choice": 2, "cell": {"a": 5.704, "b": 13.408, "c": 23.821}, "sites": [["K", "16g", 0.125, 0.125, 0.445], ["Cu", "8a", 0.125, 0.125, 0.125], ["Ta", "8b", 0.125, 0.125, 0.625], ["Se", "32h", 0.1192, 0.271, 0.9328]], "relaxed_in": "r²SCAN+rVV10", "starting_structure": "a measured one from the Crystallography Open Database"}, "values": {"electronic_permittivity": 4.54, "refractive_index": 2.13, "principal_refractive_indices": [2.004, 2.075, 2.304], "birefringence": 0.3, "reflectance_below_the_gap": 0.131, "electronic_polarisability_Å3_per_formula_unit": 29.4, "electronic_permittivity_tensor": [[5.31, 0, 0], [0, 4.31, 0], [0, 0, 4.02]], "born_charges_e": [{"site": "K", "mean": 1.29, "tensor": [[1.22, -0.03, 0], [0.01, 1.38, 0], [0, 0, 1.27]]}, {"site": "Cu", "mean": 0.29, "tensor": [[0.11, 0, 0], [0, 0.38, 0], [0, 0, 0.38]]}, {"site": "Ta", "mean": 2.23, "tensor": [[3.78, 0, 0], [0, 1.74, 0], [0, 0, 1.18]]}, {"site": "Se", "mean": -1.28, "tensor": [[-1.58, 0.89, -0.74], [0.45, -1.22, 0.76], [-0.27, 0.6, -1.03]]}]}, "ground_state": {"method": "r²SCAN+rVV10", "program": "dft", "energy_above_hull_meV_per_atom": 0, "magnetic_order": "none"}, "run_times": {"this_property": ["HSE06 single point (16 atoms, 12 k-points): 14 s on 16 vCPUs (AMD EPYC).", "HSE06 DFPT permittivity and Born charges with their ground state (16 atoms, 12 k-points, further k-points of its own for the field's response): 78 s on 32 vCPUs (AMD EPYC).", "Together these used 45 vCPU-minutes."]}}